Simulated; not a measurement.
{"fragment": "Rh(CH3NC(CH3)NCH2)", "formula": "RhC4H8N2", "face": "Rh(111)", "about": "Part of a network of reactions for the thermal atomic layer deposition of Rh on itself. The slab was cut from the crystal at rev-vdW-DF2's lattice (a = 3.811 Å), and is 6.6 Å thick, with its lowest 50% of atoms held. In rev-vdW-DF2's tests of this slab with Cl, CO and an adatom, a finer k-mesh than the energies' moved an energy of adsorption by up to 0.01 eV (0.6%), a wider cell (where the site was the same) by 0.04 eV (2.1%), and more held layers by 0.06 eV (3.0%), where the percentages are of those energies' mean size. The clean slab has no moment in rev-vdW-DF2, but r²SCAN+rVV10 has a magnetic state that is 3 meV an atom lower, which isn't used.", "method": "Plane-wave PAW DFT. rev-vdW-DF2 made the structures and vibrations, from starts that learned potentials proposed, and r²SCAN+rVV10, optB88-vdW and RPBE are single points on those structures. optB88-vdW is close kin to rev-vdW-DF2, so their agreement shows little, and RPBE has no dispersion, so it binds large fragments too weakly. A star marks what is adsorbed. Each fragment is alone in its cell on a clean face, where a film that grows is crowded and rough. Energies are electronic, with no zero-point energy unless they say so. The slab is Rh64, with its lowest 32 atoms held, in a cell of 1.01 nm² by 25 Å, with a dipole correction. Its k-mesh is 2×2 shifted for structures and 3×3 shifted for energies, which are extrapolated from a Gaussian smearing of 0.2 eV. Each energy had a search for lower electronic states. rev-vdW-DF2's also tested for a magnet, and the other methods have spin only where it found one. Free molecules and solids were relaxed in rev-vdW-DF2 too, in cells and meshes of their own, and each method has one cutoff for them and the slab. Atoms count as bonded within 1.22 times the sum of their covalent radii plus 0.1 Å, and hollows of different stacking aren't told apart. Wavenumbers are with the slab held still, so by the reduced mass the stretch of a bond to one of its atoms is too low, by up to about half where that atom is much the lighter.", "search": "The learned potential PET-MAD relaxed 112 starts, which were made by docking it at random sites. It then tried 96 changes to the lowest. Another learned potential relaxed 144 more starts. DFT relaxed 5 of the proposed structures.", "known_errors": ["Against 9 binding energies of H, O and small molecules on Ru, Rh and Ir, derived from measurements, the mean absolute error was 0.33 eV (29% of the mean size) in rev-vdW-DF2, 0.49 (43%) in r²SCAN+rVV10, 0.33 (29%) in optB88-vdW and 0.29 (25%) in RPBE. In rev-vdW-DF2, all of them were too strong. RPBE's error is mostly that of NH₃ and two alkanes, which it binds too weakly or not at all. In rev-vdW-DF2, 7 differences between them of over 0.2 eV (0.61 on average) were 25% off, and 100% had the right sign. So rev-vdW-DF2 missed our pass mark (0.2 eV and 25%, with differences under 50% off and 85% right in sign). Trends between faces are barely tested. No measured case had a halogen, a precursor or a large ligand, or was on Mo or a compound.", "In all 26 whole reactions that were checked against tabulated enthalpies (of metal halides, carbonyls and RuO₄), all four methods put the way from the gaseous precursor to the film too far uphill, by a mean 1.6 to 1.9 eV a molecule (47% to 57% of the mean size). Their spread doesn't show this error, and how it's shared among the steps is unknown.", "A random 75 early fragments were searched again, about three times as hard and from another seed. In rev-vdW-DF2 that found a state over 0.1 eV lower (3% of a mean formation energy) in 6 of them, by at most 0.8 eV. The larger ones among them had had about 50 to 65 starts on PET-MAD, where later ones have 112."], "first_starts_that_became_something_else_on_PET-MAD": {"RhH(CH3NC(CH3)NCH)*": 3}, "formation_energy_eV": {"reaction": "Rh(solid) + 4 CH4(g) + 2 NH3(g) → Rh(CH3NC(CH3)NCH2)* + 7 H2(g)", "rev-vdW-DF2": 4.63, "r²SCAN+rVV10": 5.03, "optB88-vdW": 4.54, "RPBE": 6.97, "range": "2.43 eV, 46% of their mean size (0.49 eV without RPBE)", "signs": "agree"}, "in_rev-vdW-DF2": {"bonded": "Rh to 3 Rh; C to 1 Rh; N to 2 Rh; N to 1 Rh", "bonds_to_the_slab_Å": {"Rh1–Rh(s)": [2.5, 2.52, 2.77], "C2–Rh(s)": [2.07], "N5–Rh(s)": [2.1, 2.11], "N11–Rh(s)": [2.11]}, "own_bonds_Å": {"C2–N5": 1.45, "Rh1–C6": 2.1, "N5–C6": 1.42, "C6–C7": 1.51, "Rh1–N11": 2.13, "C6–N11": 1.39, "N11–C12": 1.47}, "bader_charge_e": -0.31, "bader_charges_e": {"Rh1": 0.17, "C2": 0.21, "N5": -0.95, "C6": 0.67, "C7": 0.03, "N11": -0.94, "C12": 0.32}, "work_function_eV": {"clean": 5.43, "with_it": 3.99}, "d_band_centre_of_the_bonded_atoms_when_clean_eV": -1.77, "largest_move_of_a_slab_atom_Å": 0.13, "wavenumbers_cm-1": "72 89 116 132 156 166 169 189 203 247 296 349 373 376 474 509 523 602 660 765 896 983 1001 1027 1070 1096 1099 1111 1194 1293 1349 1385 1392 1410 1415 1429 1441 2902 2907 2923 2973 2980 2987 3021 3058", "poses_and_their_eV_above_it_on_the_structures_mesh": [["Rh to 3 Rh; C to 1 Rh; N to 2 Rh; N to 1 Rh", 0.0], ["Rh to 3 Rh; C to 1 Rh; N to 1 Rh", 0.08], ["Rh to 3 Rh; C to 1 Rh; N to 2 Rh", 0.14], ["Rh to 3 Rh; C to 1 Rh; N to 1 Rh", 0.19]], "structure_Å": "Rh1 0.00 0.00 2.05; C2 3.57 -0.77 2.00; H3 4.30 -1.42 2.50; H4 3.40 0.17 2.55; N5 2.34 -1.47 1.67; C6 1.29 -1.56 2.62; C7 1.70 -1.67 4.07; H8 2.46 -0.92 4.31; H9 2.13 -2.66 4.25; H10 0.85 -1.53 4.75; N11 0.11 -2.12 2.14; C12 -0.80 -2.81 3.06; H13 -1.78 -2.89 2.57; H14 -0.92 -2.28 4.01; H15 -0.42 -3.83 3.25; Rh(s) -1.32 -0.40 -0.04; Rh(s) 1.51 -0.39 0.06; Rh(s) 0.10 1.94 0.07; Rh(s) 4.19 -0.38 0.07; Rh(s) 2.78 -2.76 0.08; Rh(s) 0.06 -2.72 0.12"}, "run_times": ["a search for a fragment's poses with the learned potential PET-MAD (79 atoms): 803 s on 16 vCPUs (AMD EPYC).", "relaxations with a learned potential, and not DFT (79 atoms): 18 s on one shared H100.", "rev-vdW-DF2 relaxation of a slab, 6 runs (64 to 79 atoms): 27 to 293 s each on 16 vCPUs (AMD EPYC, Intel Xeon).", "rev-vdW-DF2 single point on a slab, with a search for lower electronic states, 4 runs (64 to 79 atoms): 18 to 400 s each on 16 vCPUs (AMD EPYC).", "r²SCAN+rVV10 single point on a slab, with a search for lower electronic states, 2 runs (64 to 79 atoms): 101 to 316 s each on 16 vCPUs (AMD EPYC, Intel Xeon).", "optB88-vdW single point on a slab, with a search for lower electronic states, 2 runs (64 to 79 atoms): 40 to 70 s each on 16 vCPUs (AMD EPYC, Intel Xeon).", "RPBE single point on a slab, with a search for lower electronic states, 2 runs (64 to 79 atoms): 29 to 191 s each on 16 vCPUs (AMD EPYC, Intel Xeon).", "rev-vdW-DF2 force constants of an adsorbate by finite differences in the DFT code, 3 runs (79 atoms): 412 to 1,413 s each on 16 vCPUs (AMD EPYC, Intel Xeon)."]}